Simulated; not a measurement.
{"formula": "TiPd12Sn3", "space_group": "P4/mmm", "property": "plasma frequency and Fermi velocity", "method": {"name": "r²SCAN", "program": "The DFT code and BoltzTraP2 26.3.1", "known_error": "In our tests on 28 metals, its plasma frequencies missed the measured ones by 13% in the median and were mostly too high, most of all in the magnets Fe and FeSn, at 1.7 and 2.6 times the measured."}, "notes": ["BoltzTraP2 interpolated the bands from 546 irreducible k-points. The sums over the Fermi surface are at 300 K, without spin–orbit coupling. The plasma frequency is Drude's, unscreened. All electrons are taken to have one mean free path λ, which isn't calculated. Correlations that make electrons heavier are left out."], "values": {"plasma_frequency_eV": 2.36, "rms_fermi_velocity_1e5_m_per_s": 3.83, "resistivity_times_mean_free_path_1e-16_ohm_m2": 35.4, "lowest_plasma_frequency_eV": 2.02, "highest_plasma_frequency_eV": 2.52, "resistivity_times_mean_free_path_along_best_axis_1e-16_ohm_m2": 31.9, "resistivity_times_mean_free_path_along_worst_axis_1e-16_ohm_m2": 45.5}, "structure": {"cell": {"a": 3.976, "c": 15.886}, "sites": [["Ti", "1a", 0, 0, 0], ["Pd", "1c", 0.5, 0.5, 0], ["Pd", "1d", 0.5, 0.5, 0.5], ["Pd", "2h", 0.5, 0.5, 0.246], ["Pd", "4i", 0, 0.5, 0.1179], ["Pd", "4i", 0, 0.5, 0.373], ["Sn", "1b", 0, 0, 0.5], ["Sn", "2g", 0, 0, 0.2473]], "relaxed_in": "r²SCAN", "starting_structure": "a calculated one from the Alexandria database"}, "ground_state": {"method": "r²SCAN", "program": "dft", "energy_above_hull_meV_per_atom": 0, "magnetic_order": "none"}, "notes_on_the_results": {"notes": ["The plasma frequency is 2.52 eV in the ab plane and 2.02 along c, with a root mean square of 2.36. On their own k-mesh, these sums have 0.23 states per eV and atom at the Fermi level.", "The resistivity times λ is 31.9 × 10⁻¹⁶ Ω m² in the ab plane and 45.5 along c, with a harmonic mean of 35.4."]}, "run_times": {"this_property": ["r²SCAN single point with band energies, 7 runs (16 atoms, 196 k-points): from 13 s (bands at 44 k-points) to 47 s (bands at 320 k-points) on 16 vCPUs, summing to 3.9 min.", "BoltzTraP2, band interpolation and Boltzmann transport, 4 runs (16 atoms, 11 bands): from 2 s (44 irreducible k-points) to 4 s (546 irreducible k-points) on 4 vCPUs (Intel Xeon), summing to 12 s.", "Together these used 62 vCPU-minutes."]}}